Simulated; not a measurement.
{"formula": "C26H22Cl2IrN6", "space_group": "P-1", "property": "orbital make-up of the electronic states", "method": {"name": "r²SCAN+rVV10, with Löwdin's projections of the states", "program": "our DFT code", "known_error": "In our tests on 61 crystals, our DFT code and VASP agreed within 0.05 eV on a centre and 1 point on a share nine times in ten, but another choice of orbitals often changes a share by 10 to 60% of itself, and typically moves a centre by 0.1 eV, or by 0.3 for an early metal's d and 0.7 for a metal's p."}, "notes": ["Our DFT code projects the states on free atoms' orbitals, made orthogonal by Löwdin's method, and our own script averages over energy, so counts and shares are approximate.", "A shell's centre is the mean energy of the middle 80% of its filled states, over all its element's atoms, and its marks are the means around their 10% and 90% points. Its count includes its share of the bonds, so a formally empty shell has one too.", "Energies are from the valence-band top, and states are counted down to −12 eV. A shell may have gaps between its marks, so its centre is a mean and needn't be a level. Weight in a distant band can pull a mark far out, and the centre too.", "The shares of the highest filled and the lowest empty state are means over any states that are degenerate with them. Those within 0.3 eV can differ, since a flatter band nearby can outweigh that state.", "The rest of the states lies in shells that aren't named, such as most elements' outer s, or in no orbital, as between the atoms. Most metals' empty p shells aren't projected on, so their neighbours' counts and shares take in part of that weight.", "These states are calculated without spin–orbit coupling, which would split Ir 5d.", "The remaining notes are on the crystal's structure and ground state.", "r²SCAN+rVV10 can choose the wrong magnetic order, or give one to a crystal that really has none."], "caution": "Some of these results are doubtful; see the notes after them.", "structure": {"cell": {"a": 6.078, "b": 10.412, "c": 10.894, "alpha": 67.32, "beta": 79.95, "gamma": 70.83}, "sites": [["Ir", "1a", 0, 0, 0], ["C", "2i", 0.0479, 0.1593, 0.1482], ["C", "2i", 0.0643, 0.2541, 0.3222], ["C", "2i", 0.1059, 0.2619, 0.1893], ["C", "2i", 0.1267, 0.3472, 0.3632], ["C", "2i", 0.2059, 0.3676, 0.0977], ["C", "2i", 0.2186, 0.2374, 0.7323], ["C", "2i", 0.2296, 0.4506, 0.2718], ["C", "2i", 0.2668, 0.4614, 0.1389], ["C", "2i", 0.2654, 0.0965, 0.7327], ["C", "2i", 0.3593, 0.3232, 0.6533], ["C", "2i", 0.4091, 0.8705, 0.4243], ["C", "2i", 0.4505, 0.043, 0.6527], ["C", "2i", 0.453, 0.7306, 0.4242], ["N", "2i", 0.0978, 0.9168, 0.7688], ["N", "2i", 0.1251, 0.0089, 0.8147], ["N", "2i", 0.1324, 0.1321, 0.0384], ["H", "2i", -0.0121, 0.1719, 0.3929], ["H", "2i", 0.07, 0.2787, 0.7915], ["H", "2i", 0.098, 0.338, 0.4669], ["H", "2i", 0.2327, 0.3786, -0.0064], ["H", "2i", 0.269, 0.1702, 0.9877], ["H", "2i", 0.2786, 0.5242, 0.3029], ["H", "2i", 0.2649, 0.9133, 0.4851], ["H", "2i", 0.3219, 0.4323, 0.6537], ["H", "2i", 0.3394, 0.5453, 0.0673], ["H", "2i", 0.3411, 0.6641, 0.4844], ["H", "2i", 0.4844, 0.9334, 0.6549], ["Cl", "2i", 0.3354, 0.8063, 0.0785]], "relaxed_in": "r²SCAN+rVV10", "starting_structure": "a measured one from the Crystallography Open Database"}, "values": {"filled_shells": {"Ir 5d": {"electrons_per_atom": 7.1, "centre_eV": -3.27, "lower_mark_eV": -7.6, "upper_mark_eV": -0.7}, "C 2p": {"electrons_per_atom": 2.7, "centre_eV": -5.45, "lower_mark_eV": -9.9, "upper_mark_eV": -1.9}, "N 2p": {"electrons_per_atom": 3.4, "centre_eV": -5.72, "lower_mark_eV": -9.8, "upper_mark_eV": -1.7}, "H 1s": {"electrons_per_atom": 0.7, "centre_eV": -6.64, "lower_mark_eV": -10.5, "upper_mark_eV": -4.0}, "Cl 3p": {"electrons_per_atom": 5.5, "centre_eV": -2.81, "lower_mark_eV": -5.2, "upper_mark_eV": -1.2}}, "shares_within_0.3_eV_of_the_valence_band_top_percent": {"N 2p": 60, "C 2p": 34, "Cl 3p": 3, "the rest": 2}, "shares_within_0.3_eV_of_the_conduction_band_bottom_percent": {"N 2p": 59, "C 2p": 36, "Cl 3p": 3, "the rest": 3}, "shares_of_the_highest_filled_state_percent": {"N 2p": 62, "C 2p": 32, "Cl 3p": 3, "the rest": 2}, "shares_of_the_lowest_empty_state_percent": {"N 2p": 57, "C 2p": 38, "Cl 3p": 2, "the rest": 3}}, "ground_state": {"method": "r²SCAN+rVV10", "program": "our DFT code", "energy_above_hull_meV_per_atom": 247, "magnetic_order": "antiferromagnetic"}, "notes_on_the_results": {"notes": ["What a shell has below the lowest energy that is counted, as in the 2s bands of N, O and F, is left out, so its count can be short. That limit may run through a band here, so the marks and centres of H 1s may depend on it.", "The remaining notes are on the crystal's structure and ground state.", "Its volume ends 5% smaller than in the measured structure from which it began. The calculation leaves out thermal and zero-point expansion.", "Each spin is spread over several atoms or lies between them. The spin density's absolute value adds up to 1.67 μB per formula unit, and the moments within atomic spheres, without their signs, to 0.62. The state that counts as parallel spins has a net moment of 1.00 μB per formula unit, though part of that state's own spin density is opposed, so that its absolute value adds up to 1.67.", "In r²SCAN+rVV10, a gap as narrow as this crystal's is often half the real one, or less."]}, "run_times": {"this_property": ["Our DFT code, r²SCAN+rVV10 single point with density of states (114 atoms, 45 k-points, 180-point k-mesh for the density of states, spin-polarised): 28 min on 16 vCPUs (Intel Xeon)."]}}